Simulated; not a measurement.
{"formula": "Ac6NpO12", "space_group": "R-3", "property": "relaxed structure and formation energy", "method": {"name": "r²SCAN", "program": "dft", "known_error": "On compounds of Pa to Cm in our tests, with or without rVV10, it missed over 50 measured formation enthalpies by 0.07 to 0.08 eV per atom and 147 volumes by 2.2% on average."}, "notes": ["A learned potential took the relaxation's first steps, and DFT finished it. No distortion of lower symmetry was looked for, except any that an order of spins or orbitals brings, so the crystal may be unstable against one.", "The values with spin–orbit coupling rest on a further run, with no atom moved and the spins started along c. All the others leave it out. With Pa to Cm we haven't tested the coupling's effect on the formation energy against measurement, and it can differ much between functionals and between programs.", "The hull is built from a list of measured and predicted phases of these elements, in the same method. Most of those were relaxed by a learned potential and then loosely by DFT, which in a few left the potential's cell as it was.", "In our tests the cohesive energies of Th to Cm missed by up to 1 eV per atom.", "A label such as O1 counts that element's sites, in the structure's order.", "The formation energy is relative to fcc Ac, α-Np and O₂ molecules.", "Our list of phases has no other structure of this formula, so none was compared.", "A partly filled 5f shell has several states in r²SCAN, and a calculation can end in one that is up to 0.1 eV per atom above the lowest, with another gap and another ranking of the magnetic orders.", "The moments on neptunium are the spins alone, without the orbital moment, which opposes the spin and is usually as large or larger. The real moments on neptunium, and their order, may be quite different, or they may vanish.", "Actinium and neptunium have no stable isotopes, so this crystal is radioactive.", "With spin–orbit coupling a gap in r²SCAN is usually too narrow, so it needn't be nearer the real one than the gap without.", "r²SCAN can choose the wrong magnetic order, or give one to a crystal that really has none."], "caution": "Some of these results are doubtful; see the notes after them.", "structure": {"cell": {"a": 10.79, "c": 10.315}, "sites": [["Ac", "18f", 0.046, 0.2535, 0.6489], ["Np", "3a", 0, 0, 0], ["O", "18f", 0.0379, 0.2273, 0.4047], ["O", "18f", 0.0407, 0.1828, 0.8953]], "relaxed_in": "r²SCAN", "before_relaxation": {"source": "a calculated one from the Alexandria database", "space_group": "R-3", "cell": {"a": 10.826, "c": 10.348}, "sites": [["Ac", "18f", 0.0455, 0.2533, 0.6486], ["Np", "3a", 0, 0, 0], ["O", "18f", 0.0374, 0.2272, 0.4044], ["O", "18f", 0.0396, 0.183, 0.895]]}}, "values": {"formation_energy_eV_per_atom": -3.617, "energy_above_hull_meV_per_atom": 0, "cohesive_energy_eV_per_atom": 6.75, "band_gap_eV": 2.23, "gap_is_direct": false, "least_direct_gap_eV": 2.24, "density_g_per_cm3": 8.58, "volume_Å3_per_atom": 18.24, "magnetic_order": "ferromagnetic", "kind_of_order_is_decided_in_this_method": false, "net_moment_μB_per_formula_unit": 1.0, "formation_energy_with_spin_orbit_eV_per_atom": -3.628, "band_gap_with_spin_orbit_eV": 1.88, "dimensions_of_bonding": 3, "is_polar": false, "nearest_neighbours_Å": {"Np–O": 2.09, "Ac–O": 2.44}, "neighbours": {"Ac": "7 O at 2.44 to 2.87 Å", "Np": "6 O at 2.09 Å [NpO₆ octahedron, angles 84 to 96°]", "O1": "4 Ac at 2.44 to 2.53 Å", "O2": "1 Np at 2.09 Å and 3 Ac (1 at 2.65, 1 at 2.71 and 1 at 2.87 Å)"}, "shortest_distances_of_other_pairs_Å": {"Ac–Np": 3.96, "Ac–Ac": 3.97}, "lowest_mixture_of_other_formulas": [{"formula": "Ac3NpO7", "space_group": "Cmcm", "share_of_atoms": 0.579, "formation_energy_eV_per_atom": -3.654, "structure_is_from": "Alexandria"}, {"formula": "Ac2O3", "space_group": "P-3m1", "share_of_atoms": 0.263, "formation_energy_eV_per_atom": -3.6, "structure_is_from": "the Materials Project"}, {"formula": "Ac2O2(O2)", "space_group": "C2/m", "share_of_atoms": 0.158, "formation_energy_eV_per_atom": -3.087, "structure_is_by_analogy": true}], "energy_above_that_mixture_meV_per_atom": -67}, "notes_on_the_results": {"notes": ["Another state ties with parallel spins, which are shown by convention.", "Through its 7 O, Ac shares edges with 8 Ac and 1 Np, and corners with 2 Ac and 1 Np. Through its 6 O, Np shares edges with 6 Ac, and corners with 6 Ac.", "The relaxed crystal is itself among the listed phases, one from Alexandria.", "The magnetic order is undecided, since the lowest states are too close to rank with confidence. The spins lie 7.1 Å or more apart and hardly couple, so they would be paramagnetic at all but the lowest temperatures.", "The band gap is indirect, from Γ to the zone-boundary point k = (0.5, 0, 0.5). Both edges of the gap belong to the majority spin. The least direct gap within one spin lies at the zone-boundary point k = (0.5, 0, 0.5). r²SCAN puts the filled 5f levels of neptunium too high and the empty ones too low, so the real gap may be much wider than r²SCAN's, as it was by 1.5 to 2 eV in our tests of three dioxides. Here k is in the reciprocal axes of the conventional cell."]}, "run_times": {"relaxation_and_ground_state": ["The learned potential PET-OMat, first guess at the structure, which DFT may not use (19 atoms): 11 s on 4 vCPUs (Intel Xeon).", "r²SCAN single point, 3 runs (19 atoms, 54 k-points): from 43 s (light settings) to 1.8 min (spin-polarised, light settings) on 4 vCPUs (Intel Xeon), summing to 3.6 min.", "r²SCAN single point, 10 runs (spin-polarised): from 20 s (19 atoms, 4×4×4 k-mesh, light settings) to 6.2 min (38 atoms, 32 k-points, light settings) on 16 vCPUs, summing to 16 min.", "r²SCAN relaxation (19 atoms, 54 k-points, spin-polarised, 9 steps): 21 s on one H100 GPU.", "r²SCAN single point with band energies (19 atoms, 128 k-points, bands at 32 k-points, spin-polarised): 44 s on 16 vCPUs (AMD EPYC).", "r²SCAN single point with band energies (19 atoms, 128 k-points, bands at 17 k-points, spin-polarised): 6 s on one H100 GPU.", "r²SCAN single point with band energies (19 atoms, 3×3×3 k-mesh, bands at 15 k-points, spin-polarised): 58 s on 4 vCPUs (Intel Xeon 6975P-C).", "r²SCAN+SOC single point with band energies, 2 runs (19 atoms, 3×3×3 k-mesh): 95 s (bands at 15 k-points) and 5.8 min (with a search for the band edges over many further k-points) on 16 vCPUs (AMD EPYC).", "Together these used 6.8 vCPU-hours and 27 s of an H100."]}}